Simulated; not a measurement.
{"material": "Zn(0001) on VSi-ended V₃Si(001) (A15 structure)", "family": "metal films on silicides and a germanide", "design": {"metal": "Zn(0001)", "substrate": "V3Si(001):VSi"}, "interface": "Zn(0001) on VSi-ended V₃Si(001) (A15 structure)", "metal_structure": "hcp", "model": "A clean film on a clean face, at 0 K. It is strained to a common cell with at least six of its atoms to a layer, and never to a smaller one or a multiple of that, even where the two lattices match, so it usually meets the face at many different sites. The work of adhesion is the work to part them, or twice the metal's surface energy if that is less. The contact angle follows from it by the Young–Dupré equation.", "method": "r²SCAN+rVV10 with PAW at 450 eV, in the DFT code. The learned potential PET-MAD searched for the face's reconstruction and the film's placing, and DFT relaxed the lowest that it found, with the ceramic's lower half held and the film's outer layers rigid. There is no dipole correction. Each material's crystal and surface energy, and an insulator's band edges, were calculated once beforehand, and aren't among this design's timed runs.", "check_against_measurements": {"summary": "No measurement of wetting was found for these crystals, so the values are unchecked. On insulating oxides and halides, the same method's changes were 0.73 J/m² off, against 0.84 for predicting none.", "properties": {}}, "warnings": ["This face's ending names its highest atoms, or an ionic crystal's highest cation, which needn't make up its whole outer plane."], "caution": "Some of these results are doubtful; see the notes after them.", "work_of_adhesion_J_per_m2": 1.15, "work_to_part_J_per_m2": 2.77, "work_to_part_before_sides_relax_J_per_m2": 3.8, "work_to_part_by_PET_MAD_J_per_m2": 2.47, "given_back_as_sides_relax_J_per_m2": {"film": 0.77, "ceramic": 0.26}, "contact_angle_degrees": 0, "metal_surface_energy_J_per_m2": 0.58, "ceramic_surface_energy_mean_of_both_faces_J_per_m2": 2.97, "first_layer_above_highest_ceramic_atom_angstrom": 2.04, "first_layer_to_nearest_ceramic_atom": {"Zn–V": {"least_angstrom": 2.47, "mean_angstrom": 2.68, "film_atoms": 15, "film_atoms_near_the_least": 15, "near_means_within_angstrom": 0.35}, "Zn–Si": {"least_angstrom": 2.58, "mean_angstrom": 3.1, "film_atoms": 15, "film_atoms_near_the_least": 11, "near_means_within_angstrom": 0.35}}, "in_the_top_angstrom_of_a_cell_of_the_bare_face": "1 Si and 3 V", "area_angstrom2": 87.2, "film_principal_strains": [0.0089, -0.0292], "angle_as_laid_between_film_shortest_in_plane_bond_and_face_shortest_repeat_degrees": 14.0, "k_mesh": [3, 3, 1], "crystals": ["V₃Si is indexed in Pm-3n, with a = 4.668 Å, as DFT relaxed it. It started from the Crystallography Open Database's entry 2300555, which PET-MAD relaxed first."], "structure_relaxed_by_PET_MAD": {"cell_angstrom": [[9.337, 0.0, 0.0], [0.0, 9.337, 0.0], [0.0, 0.0, 28.573]], "elements": ["V", "V", "V", "V", "V", "V", "V", "V", "Si", "Si", "Si", "Si", "V", "V", "V", "V", "V", "V", "V", "V", "V", "V", "V", "V", "Si", "Si", "Si", "Si", "V", "V", "V", "V", "V", "V", "V", "V", "V", "V", "V", "V", "Si", "Si", "Si", "Si", "V", "V", "V", "V", "V", "V", "V", "V", "V", "V", "V", "V", "Si", "Si", "Si", "Si", "V", "V", "V", "V", "Zn", "Zn", "Zn", "Zn", "Zn", "Zn", "Zn", "Zn", "Zn", "Zn", "Zn", "Zn", "Zn", "Zn", "Zn", "Zn", "Zn", "Zn", "Zn", "Zn", "Zn", "Zn", "Zn", "Zn", "Zn", "Zn", "Zn", "Zn", "Zn", "Zn", "Zn", "Zn", "Zn", "Zn", "Zn", "Zn", "Zn", "Zn", "Zn", "Zn", "Zn", "Zn", "Zn", "Zn", "Zn", "Zn", "Zn", "Zn", "Zn", "Zn", "Zn", "Zn", "Zn", "Zn", "Zn", "Zn", "Zn", "Zn", "Zn", "Zn"], "positions_angstrom": [[2.305, 5.882, 13.658], [2.351, 1.194, 13.586], [6.988, 5.819, 13.622], [7.033, 1.154, 13.64], [2.349, 8.177, 13.599], [2.321, 3.496, 13.623], [7.019, 8.131, 13.644], [6.99, 3.463, 13.649], [9.367, 9.334, 13.475], [9.322, 4.658, 13.488], [4.684, 9.334, 13.465], [4.65, 4.669, 13.472], [9.338, 6.995, 12.443], [9.342, 2.333, 12.432], [4.668, 7.0, 12.43], [4.672, 2.334, 12.442], [1.189, 0.002, 11.231], [1.181, 4.671, 11.254], [5.861, -0.006, 11.242], [5.854, 4.662, 11.251], [3.492, 0.002, 11.243], [3.484, 4.672, 11.245], [8.163, -0.006, 11.26], [8.154, 4.662, 11.248], [2.333, 7.001, 11.294], [2.339, 2.34, 11.284], [7.006, 6.997, 11.3], [7.005, 2.327, 11.304], [0.001, 7.002, 10.127], [0.0, 2.335, 10.123], [4.672, 7.002, 10.124], [4.676, 2.335, 10.126], [2.334, 5.836, 8.934], [2.334, 1.167, 8.934], [7.003, 5.836, 8.934], [7.003, 1.167, 8.934], [2.334, 8.17, 8.934], [2.334, 3.501, 8.934], [7.003, 8.17, 8.934], [7.003, 3.501, 8.934], [0.0, 0.0, 8.934], [0.0, 4.668, 8.934], [4.668, 0.0, 8.934], [4.668, 4.668, 8.934], [9.337, 7.002, 7.685], [9.337, 2.334, 7.685], [4.668, 7.002, 7.685], [4.668, 2.334, 7.685], [1.12, 0.0, 6.643], [1.12, 4.669, 6.643], [5.788, 0.0, 6.643], [5.788, 4.669, 6.643], [3.548, 9.336, 6.643], [3.548, 4.668, 6.643], [8.217, 9.336, 6.643], [8.217, 4.668, 6.643], [2.334, 7.002, 6.595], [2.334, 2.334, 6.595], [7.003, 7.002, 6.595], [7.003, 2.334, 6.595], [0.0, 7.002, 5.5], [0.0, 2.334, 5.5], [4.669, 7.002, 5.5], [4.669, 2.334, 5.5], [9.34, 6.979, 14.952], [11.683, 7.143, 16.112], [9.336, 11.648, 14.915], [8.14, 13.924, 15.93], [13.978, 7.024, 14.928], [12.624, 9.462, 15.848], [11.599, 11.728, 16.067], [10.473, 4.777, 15.945], [16.293, 6.958, 16.093], [15.168, 9.261, 15.822], [13.994, 11.641, 14.96], [12.814, 4.686, 15.846], [17.717, 9.254, 15.839], [16.356, 11.538, 16.123], [15.156, 13.964, 15.86], [9.202, 4.972, 18.319], [11.049, 6.772, 18.533], [10.479, 9.29, 17.451], [9.633, 11.812, 17.658], [13.594, 6.16, 17.848], [12.888, 8.574, 18.346], [12.168, 11.045, 18.483], [11.636, 13.555, 18.374], [16.058, 5.594, 18.359], [15.432, 8.056, 18.366], [14.684, 10.493, 18.007], [14.079, 12.939, 18.026], [8.668, 7.496, 17.958], [7.983, 9.946, 18.398], [16.6, 12.428, 18.486], [8.126, 5.955, 20.703], [9.994, 7.823, 20.703], [9.371, 10.313, 20.703], [8.749, 12.802, 20.703], [12.484, 7.2, 20.703], [11.861, 9.69, 20.703], [11.239, 12.18, 20.703], [10.616, 5.333, 20.703], [14.973, 6.578, 20.703], [14.351, 9.068, 20.703], [13.728, 11.558, 20.703], [13.106, 4.71, 20.703], [16.841, 8.445, 20.703], [16.218, 10.935, 20.703], [15.596, 13.425, 20.703], [9.164, 4.918, 23.073], [11.031, 6.785, 23.073], [10.409, 9.275, 23.073], [9.786, 11.765, 23.073], [13.521, 6.163, 23.073], [12.898, 8.653, 23.073], [12.276, 11.143, 23.073], [11.654, 13.632, 23.073], [16.011, 5.54, 23.073], [15.388, 8.03, 23.073], [14.766, 10.52, 23.073], [14.143, 13.01, 23.073], [8.541, 7.408, 23.073], [7.919, 9.898, 23.073], [16.633, 12.388, 23.073]]}, "structure_relaxed_by_DFT": {"cell_angstrom": [[9.337, 0.0, 0.0], [0.0, 9.337, 0.0], [0.0, 0.0, 28.573]], "elements": ["V", "V", "V", "V", "V", "V", "V", "V", "Si", "Si", "Si", "Si", "V", "V", "V", "V", "V", "V", "V", "V", "V", "V", "V", "V", "Si", "Si", "Si", "Si", "V", "V", "V", "V", "V", "V", "V", "V", "V", "V", "V", "V", "Si", "Si", "Si", "Si", "V", "V", "V", "V", "V", "V", "V", "V", "V", "V", "V", "V", "Si", "Si", "Si", "Si", "V", "V", "V", "V", "Zn", "Zn", "Zn", "Zn", "Zn", "Zn", "Zn", "Zn", "Zn", "Zn", "Zn", "Zn", "Zn", "Zn", "Zn", "Zn", "Zn", "Zn", "Zn", "Zn", "Zn", "Zn", "Zn", "Zn", "Zn", "Zn", "Zn", "Zn", "Zn", "Zn", "Zn", "Zn", "Zn", "Zn", "Zn", "Zn", "Zn", "Zn", "Zn", "Zn", "Zn", "Zn", "Zn", "Zn", "Zn", "Zn", "Zn", "Zn", "Zn", "Zn", "Zn", "Zn", "Zn", "Zn", "Zn", "Zn", "Zn", "Zn", "Zn", "Zn"], "positions_angstrom": [[2.337, 5.872, 13.642], [2.37, 1.193, 13.574], [7.008, 5.797, 13.615], [7.037, 1.148, 13.624], [2.366, 8.203, 13.598], [2.35, 3.506, 13.607], [7.026, 8.127, 13.642], [7.013, 3.475, 13.62], [9.38, 9.343, 13.436], [9.35, 4.659, 13.455], [4.701, 9.331, 13.443], [4.674, 4.666, 13.449], [9.35, 6.989, 12.443], [9.355, 2.345, 12.427], [4.672, 6.999, 12.447], [4.678, 2.33, 12.454], [1.179, 0.001, 11.222], [1.179, 4.672, 11.243], [5.851, -0.004, 11.236], [5.843, 4.662, 11.24], [3.514, 0.002, 11.244], [3.509, 4.672, 11.24], [8.181, -0.008, 11.251], [8.176, 4.66, 11.244], [2.344, 7.007, 11.282], [2.349, 2.339, 11.265], [7.011, 6.994, 11.286], [7.011, 2.327, 11.282], [0.007, 7.006, 10.117], [0.005, 2.329, 10.108], [4.677, 7.001, 10.112], [4.678, 2.335, 10.11], [2.334, 5.836, 8.934], [2.334, 1.167, 8.934], [7.003, 5.836, 8.934], [7.003, 1.167, 8.934], [2.334, 8.17, 8.934], [2.334, 3.501, 8.934], [7.003, 8.17, 8.934], [7.003, 3.501, 8.934], [0.0, 0.0, 8.934], [0.0, 4.668, 8.934], [4.668, 0.0, 8.934], [4.668, 4.668, 8.934], [9.337, 7.002, 7.685], [9.337, 2.334, 7.685], [4.668, 7.002, 7.685], [4.668, 2.334, 7.685], [1.12, 0.0, 6.643], [1.12, 4.669, 6.643], [5.788, 0.0, 6.643], [5.788, 4.669, 6.643], [3.548, 9.336, 6.643], [3.548, 4.668, 6.643], [8.217, 9.336, 6.643], [8.217, 4.668, 6.643], [2.334, 7.002, 6.595], [2.334, 2.334, 6.595], [7.003, 7.002, 6.595], [7.003, 2.334, 6.595], [0.0, 7.002, 5.5], [0.0, 2.334, 5.5], [4.669, 7.002, 5.5], [4.669, 2.334, 5.5], [9.375, 6.953, 14.952], [11.734, 7.154, 16.07], [9.362, 11.671, 14.899], [8.168, 13.889, 15.926], [14.024, 6.985, 14.957], [12.63, 9.488, 15.858], [11.612, 11.764, 16.038], [10.499, 4.809, 15.963], [16.365, 6.949, 16.09], [15.188, 9.261, 15.835], [14.021, 11.657, 14.993], [12.844, 4.696, 15.869], [17.724, 9.218, 15.811], [16.374, 11.518, 16.089], [15.179, 13.943, 15.91], [9.181, 5.0, 18.307], [11.012, 6.781, 18.446], [10.419, 9.244, 17.419], [9.576, 11.848, 17.552], [13.55, 6.15, 17.954], [12.819, 8.591, 18.329], [12.087, 11.048, 18.411], [11.612, 13.57, 18.319], [16.041, 5.615, 18.313], [15.365, 8.078, 18.288], [14.605, 10.53, 17.99], [14.057, 12.962, 18.125], [8.584, 7.537, 18.203], [7.881, 9.999, 18.308], [16.578, 12.477, 18.412], [8.108, 5.976, 20.627], [9.975, 7.843, 20.627], [9.353, 10.333, 20.627], [8.73, 12.822, 20.627], [12.465, 7.22, 20.627], [11.842, 9.71, 20.627], [11.22, 12.2, 20.627], [10.598, 5.353, 20.627], [14.955, 6.598, 20.627], [14.332, 9.088, 20.627], [13.71, 11.578, 20.627], [13.087, 4.731, 20.627], [16.822, 8.465, 20.627], [16.2, 10.955, 20.627], [15.577, 13.445, 20.627], [9.145, 4.938, 22.998], [11.012, 6.806, 22.998], [10.39, 9.295, 22.998], [9.768, 11.785, 22.998], [13.502, 6.183, 22.998], [12.88, 8.673, 22.998], [12.257, 11.163, 22.998], [11.635, 13.652, 22.998], [15.992, 5.561, 22.998], [15.37, 8.05, 22.998], [14.747, 10.54, 22.998], [14.125, 13.03, 22.998], [8.523, 7.428, 22.998], [7.9, 9.918, 22.998], [16.614, 12.408, 22.998]]}, "work_of_adhesion_is_capped": "The calculated work to part is larger than the metal's own work of cohesion, so the work of adhesion is the latter. The work to part is the interface's, and a margin of under about 0.1 J/m² doesn't settle which would break first.", "notes_on_the_results": {"warnings": ["The first layer's atoms have moved sideways against one another by 0.9 Å in rms, so that layer has turned or rearranged under the rest of the film, and the results are for that structure. In PET-MAD this placing takes 2.47 J/m² to part, against a median of 2.46 for all 16.", "Relaxed from where they part, the two sides would give 3.23 J/m². The work to part is less, since a side lies lower when it's relaxed as it was first made."]}, "run_times": ["search of a film's placings with PET-MAD (124 atoms): 202 s on 16 vCPUs (AMD EPYC).", "r²SCAN+rVV10 relaxation of a slab, 5 runs (60 to 124 atoms): 37 to 527 s each on 16 vCPUs (AMD EPYC, Intel Xeon)."]}